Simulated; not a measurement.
{"fragment": "Al(CH3)Br", "formula": "AlCH3Br", "face": "Mo(321)", "about": "Part of a network of reactions for the thermal atomic layer deposition of Mo on itself. The slab was cut from the crystal at rev-vdW-DF2's lattice (a = 3.149 Å), and is 8.2 Å thick, with its lowest 45% of atoms held. It has narrow (110) terraces, between close-packed steps. In rev-vdW-DF2's tests of this slab with Cl, CO and an adatom, a finer k-mesh than the energies' moved an energy of adsorption by up to 0.02 eV (0.9%), a wider cell (where the site was the same) by 0.010 eV (0.5%), and more held layers by 0.007 eV (0.4%), where the percentages are of those energies' mean size.", "method": "Plane-wave PAW DFT. rev-vdW-DF2 made the structures and vibrations, from starts that learned potentials proposed, and r²SCAN+rVV10, optB88-vdW and RPBE are single points on those structures. optB88-vdW is close kin to rev-vdW-DF2, so their agreement shows little, and RPBE has no dispersion, so it binds large fragments too weakly. A star marks what is adsorbed. Each fragment is alone in its cell on a clean face, where a film that grows is crowded and rough. Energies are electronic, with no zero-point energy unless they say so. The slab is Mo66, with its lowest 30 atoms held, in a cell of 1.11 nm² by 25 Å, with a dipole correction. Its k-mesh is 2×2 shifted for structures and 3×3 for energies, which are extrapolated from a Gaussian smearing of 0.2 eV. Each energy had a search for lower electronic states. rev-vdW-DF2's also tested for a magnet, and the other methods have spin only where it found one. Free molecules and solids were relaxed in rev-vdW-DF2 too, in cells and meshes of their own, and each method has one cutoff for them and the slab. Atoms count as bonded within 1.22 times the sum of their covalent radii plus 0.1 Å, and hollows of different stacking aren't told apart. Wavenumbers are with the slab held still, so by the reduced mass the stretch of a bond to one of its atoms is too low, by up to about half where that atom is much the lighter.", "search": "The learned potential PET-MAD relaxed 112 starts, which were made by docking it at random sites. It then tried 64 changes to the lowest. Another learned potential relaxed 144 more starts. DFT relaxed 2 of the proposed structures.", "known_errors": ["Against 9 binding energies of H, O and small molecules on Ru, Rh and Ir, derived from measurements, the mean absolute error was 0.33 eV (29% of the mean size) in rev-vdW-DF2, 0.49 (43%) in r²SCAN+rVV10, 0.33 (29%) in optB88-vdW and 0.29 (25%) in RPBE. In rev-vdW-DF2, all of them were too strong. RPBE's error is mostly that of NH₃ and two alkanes, which it binds too weakly or not at all. In rev-vdW-DF2, 7 differences between them of over 0.2 eV (0.61 on average) were 25% off, and 100% had the right sign. So rev-vdW-DF2 missed our pass mark (0.2 eV and 25%, with differences under 50% off and 85% right in sign). Trends between faces are barely tested. No measured case had a halogen, a precursor or a large ligand, or was on Mo or a compound.", "In all 26 whole reactions that were checked against tabulated enthalpies (of metal halides, carbonyls and RuO₄), all four methods put the way from the gaseous precursor to the film too far uphill, by a mean 1.6 to 1.9 eV a molecule (47% to 57% of the mean size). Their spread doesn't show this error, and how it's shared among the steps is unknown.", "A random 75 early fragments were searched again, about three times as hard and from another seed. In rev-vdW-DF2 that found a state over 0.1 eV lower (3% of a mean formation energy) in 6 of them, by at most 0.8 eV. The larger ones among them had had about 50 to 65 starts on PET-MAD, where later ones have 112."], "first_starts_that_became_something_else_on_PET-MAD": {"Al(CH3)* + Br*": 80, "Al* + CH3* + Br*": 7}, "formation_energy_eV": {"reaction": "Al(solid) + HBr(g) + CH4(g) → Al(CH3)Br* + H2(g)", "rev-vdW-DF2": -2.87, "r²SCAN+rVV10": -3.18, "optB88-vdW": -2.91, "RPBE": -1.88, "range": "1.30 eV, 48% of their mean size (0.31 eV without RPBE)", "signs": "agree"}, "in_rev-vdW-DF2": {"bonded": "Al to 6 Mo; Br to 1 Mo; C to 2 Mo", "bonds_to_the_slab_Å": {"Al1–Mo(s)": [2.55, 2.65, 2.73, 2.89, 2.99, 3.19], "Br2–Mo(s)": [2.89], "C3–Mo(s)": [2.44, 2.55]}, "own_bonds_Å": {"Al1–Br2": 2.47, "Al1–C3": 2.19, "C3–H4": 1.11, "C3–H5": 1.13, "C3–H6": 1.11}, "bader_charge_e": -0.07, "bader_charges_e": {"Al1": 1.32, "Br2": -0.71, "C3": -0.73, "H4": 0.04, "H5": -0.02, "H6": 0.03}, "work_function_eV": {"clean": 4.45, "with_it": 4.13}, "d_band_centre_of_the_bonded_atoms_when_clean_eV": -0.2, "largest_move_of_a_slab_atom_Å": 0.12, "wavenumbers_cm-1": "31 41 107 143 154 177 246 316 348 376 478 597 1220 1296 1379 2663 2835 2905", "structure_Å": "Al1 0.00 0.00 0.81; Br2 1.74 1.14 2.15; C3 -1.43 -1.09 2.07; H4 -0.88 -0.58 2.89; H5 -2.49 -0.75 2.24; H6 -1.40 -2.16 2.36; Mo(s) -0.95 0.36 -1.53; Mo(s) 1.10 -1.53 -1.38; Mo(s) 0.00 2.78 -0.75; Mo(s) 2.09 0.89 -0.70; Mo(s) -0.92 -2.37 0.06; Mo(s) -2.87 -0.41 0.07"}, "doubts": ["Some of these results are doubtful; see the notes after them."], "notes_on_the_results": {"doubts": ["In DFT 1 of its 2 starts didn't stay whole, and the lowest of those became Al(CH3)* + Br*, so this minimum may be a high and short-lived one, whose energy is no guide to how strongly the face binds it."]}, "run_times": ["a search for a fragment's poses with the learned potential PET-MAD (72 atoms): 352 s on 16 vCPUs (AMD EPYC).", "relaxations with a learned potential, and not DFT (72 atoms): 37 s on one shared H100.", "rev-vdW-DF2 relaxation of a slab, 3 runs (66 to 72 atoms): 29 to 263 s each on 16 vCPUs (AMD EPYC, Intel Xeon).", "rev-vdW-DF2 single point on a slab, with a search for lower electronic states, 3 runs (66 to 72 atoms): 16 to 686 s each on 16 vCPUs (AMD EPYC, Intel Xeon).", "r²SCAN+rVV10 single point on a slab, with a search for lower electronic states, 2 runs (66 to 72 atoms): 117 to 155 s each on 16 vCPUs (AMD EPYC).", "optB88-vdW single point on a slab, with a search for lower electronic states, 2 runs (66 to 72 atoms): 36 to 80 s each on 16 vCPUs (AMD EPYC).", "RPBE single point on a slab, with a search for lower electronic states, 2 runs (66 to 72 atoms): 34 to 101 s each on 16 vCPUs (AMD EPYC, Intel Xeon).", "rev-vdW-DF2 force constants of an adsorbate by finite differences in the DFT code (72 atoms): 575 s on 16 vCPUs (AMD EPYC)."]}